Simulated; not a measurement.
{"series": "Knocking atoms off 4H-SiC(000-1), with one H on each top C atom, along the normal", "what_changes": "the kicked atoms", "about": "These values are gathered from the members' own records, and the series may have further members that aren't given here. A pair of members is compared in the methods that have both. The methods disagree on it if two put it in opposite orders, each by more than any stated margin, and it's otherwise too close to tell if one is within that margin. Signs are counted likewise. A percentage is null where the mean size is within the margin. Agreement between methods doesn't show that they're right.", "quantities": [{"quantity": "the least kick that takes it off, in eV", "methods_and_checks": ["Molecular dynamics in r²SCAN in VASP, on few k-points, with each threshold found to within 3%. Where surfaces are compared, each has one site, chosen for its few bonds to the host, and beside a foreign atom if any is. It needn't be the easiest site. A group's atoms all get the same velocity, and the threshold for a recoil of just one of them could be quite different. A sample was searched again in other functionals. Three thresholds in r²SCAN were checked against electron-beam damage. A threshold's largest part is the energy to free an atom, which was checked by 24 elements' cohesive energies, without zero-point or spin–orbit terms. In r²SCAN those are a mean of 0.36 eV (6%) off, and the differences between elements 0.51 eV (25%), of which 94% have the right sign. The three thresholds meet the marks that were set beforehand, and those differences miss theirs, of 20%. Neither check has a surface of this sort, so it's unchecked."], "members": [{"member": "CH from atom 84, with 3 bonds to Si", "r²SCAN": 11.8, "PBEsol": 11.8, "RPBE": 10.9}, {"member": "Si from atom 72, with 4 bonds to C", "r²SCAN": 17.3}]}, {"quantity": "the frozen removal energy, in eV", "methods_and_checks": ["In VASP, on few k-points. The energy to take the kicked atoms far away with every atom frozen, theirs and the slab's, as single points on the r²SCAN structure. The slab and the free atoms are each neutral, and each the lowest that a few starting spins led to. The other methods start from r²SCAN's electronic states, and only rVV10 has long-range dispersion. Nothing relaxes, so it's more than a desorption energy. It can't be measured."], "members": [{"member": "CH from atom 84, with 3 bonds to Si", "r²SCAN": 10.53, "r²SCAN+rVV10": 10.64, "PBEsol": 10.6, "RPBE": 9.63, "HSE06": 10.57}, {"member": "Si from atom 72, with 4 bonds to C", "r²SCAN": 13.21, "r²SCAN+rVV10": 13.4, "PBEsol": 13.98, "RPBE": 12.48, "HSE06": 13.7}], "agreement": {"margin": 0.1, "all methods": {"on_each_member's_sign": {"agree": 2, "disagree": 0}, "on_each_pair's_order": {"agree": 1, "disagree": 0}}, "r²SCAN+rVV10 against r²SCAN": {"on_each_member's_sign": {"agree": 2, "disagree": 0}, "on_each_pair's_order": {"agree": 1, "disagree": 0}, "mean_difference": 0.15, "mean_absolute_difference_as_percent_of_the_mean_size": 1.3, "mean_absolute_difference_in_changes_between_members_as_percent_of_their_mean_size": 3.0}, "PBEsol against r²SCAN": {"on_each_member's_sign": {"agree": 2, "disagree": 0}, "on_each_pair's_order": {"agree": 1, "disagree": 0}, "mean_difference": 0.42, "mean_absolute_difference_as_percent_of_the_mean_size": 3.5, "mean_absolute_difference_in_changes_between_members_as_percent_of_their_mean_size": 26.1}, "RPBE against r²SCAN": {"on_each_member's_sign": {"agree": 2, "disagree": 0}, "on_each_pair's_order": {"agree": 1, "disagree": 0}, "mean_difference": -0.815, "mean_absolute_difference_as_percent_of_the_mean_size": 6.9, "mean_absolute_difference_in_changes_between_members_as_percent_of_their_mean_size": 6.3}, "HSE06 against r²SCAN": {"on_each_member's_sign": {"agree": 2, "disagree": 0}, "on_each_pair's_order": {"agree": 1, "disagree": 0}, "mean_difference": 0.265, "mean_absolute_difference_as_percent_of_the_mean_size": 2.2, "mean_absolute_difference_in_changes_between_members_as_percent_of_their_mean_size": 16.8}}}]}